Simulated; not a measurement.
{"formula": "Ti3TeS8", "space_group": "R-3m", "property": "infrared spectrum", "method": {"name": "r²SCAN+rVV10, from the harmonic vibrations at Γ and the Born charges, with the response to a field in r²SCAN", "program": "dft", "known_error": "In our tests of r²SCAN on 200 measured infrared and Raman lines of 41 crystals, half of the frequencies were within 1.6% and nine in ten within 7%, soft ones worst, but no intensity was compared with a measurement."}, "notes": ["By symmetry, the optical modes are 3A1g + 4Eg, seen in Raman spectra alone; 5A2u + 7Eu, seen in infrared spectra alone; and 2A1u + A2g, seen in neither.", "Only a few kinds of bond are examined in naming a mode's motion, so it may also stretch others.", "The lines are at their harmonic, transverse frequencies, and a negative one is imaginary. Stability away from Γ wasn't calculated. Intensities are areas, averaged over directions and for a mole of the formula as it's written. A relative one has the largest as 100, and is null where symmetry forbids the line. Brackets give the direction of the field that is absorbed. Only the main shares of the kinetic energy are given.", "The values leave out spin–orbit coupling.", "The remaining notes are on the crystal's structure and ground state.", "Without spin–orbit coupling, a narrow gap in r²SCAN+rVV10 of a compound of Sb, Te, Hg or Tl can be too wide as well as too narrow."], "caution": "Some of these results are doubtful; see the notes after them.", "structure": {"cell": {"a": 7.069, "c": 17.687}, "sites": [["Ti", "9d", 0.5, 0, 0.5], ["Te", "3b", 0, 0, 0.5], ["S", "6c", 0, 0, 0.2442], ["S", "18h", 0.1582, 0.8418, 0.0871]], "relaxed_in": "r²SCAN+rVV10", "starting_structure": "a calculated one from the Alexandria database"}, "values": {"infrared_active_lines": 12, "strongest_line_cm-1": null, "as_calculated_for_the_unstable_structure": {"strongest_line_cm-1": 116, "its_intensity_km_per_mol": 6857, "total_intensity_km_per_mol": 16802, "highest_polar_longitudinal_frequency_cm-1": 374, "lines": [{"frequency_cm-1": -62, "symmetry": "Eu (⊥ c)", "relative_intensity": 52, "raman_active": false, "kinetic_energy": "Ti 87%", "motion": "stretches Ti–S"}, {"frequency_cm-1": 42, "symmetry": "A2u (∥ c)", "relative_intensity": 0, "raman_active": false, "kinetic_energy": "Te 61%, Ti 27%"}, {"frequency_cm-1": 88, "symmetry": "Eu (⊥ c)", "relative_intensity": 1, "raman_active": false, "kinetic_energy": "Ti 62%, Te 29%"}, {"frequency_cm-1": 116, "symmetry": "Eu (⊥ c)", "relative_intensity": 100, "raman_active": false, "kinetic_energy": "S 62%, Te 23%, Ti 16%"}, {"frequency_cm-1": 122, "symmetry": "A1u", "relative_intensity": null, "raman_active": false, "kinetic_energy": "Ti 99%"}, {"frequency_cm-1": 169, "symmetry": "A2u (∥ c)", "relative_intensity": 0, "raman_active": false, "kinetic_energy": "S 69%, Ti 30%"}, {"frequency_cm-1": 183, "symmetry": "A1u", "relative_intensity": null, "raman_active": false, "kinetic_energy": "S 99%", "motion": "stretches Ti–S"}, {"frequency_cm-1": 188, "symmetry": "Eu (⊥ c)", "relative_intensity": 1, "raman_active": false, "kinetic_energy": "S 78%, Ti 18%"}, {"frequency_cm-1": 200, "symmetry": "Eu (⊥ c)", "relative_intensity": 83, "raman_active": false, "kinetic_energy": "S 70%, Ti 29%", "motion": "stretches Te–S"}, {"frequency_cm-1": 224, "symmetry": "Eg", "relative_intensity": null, "raman_active": true, "kinetic_energy": "S 100%"}, {"frequency_cm-1": 235, "symmetry": "A2g", "relative_intensity": null, "raman_active": false, "kinetic_energy": "S 100%"}, {"frequency_cm-1": 245, "symmetry": "A2u (∥ c)", "relative_intensity": 0, "raman_active": false, "kinetic_energy": "S 81%, Ti 18%"}, {"frequency_cm-1": 254, "symmetry": "A1g", "relative_intensity": null, "raman_active": true, "kinetic_energy": "S 100%"}, {"frequency_cm-1": 260, "symmetry": "Eg", "relative_intensity": null, "raman_active": true, "kinetic_energy": "S 100%"}, {"frequency_cm-1": 264, "symmetry": "Eu (⊥ c)", "relative_intensity": 2, "raman_active": false, "kinetic_energy": "S 91%", "motion": "stretches Ti–S"}, {"frequency_cm-1": 270, "symmetry": "Eg", "relative_intensity": null, "raman_active": true, "kinetic_energy": "S 100%", "motion": "stretches Te–S"}, {"frequency_cm-1": 293, "symmetry": "A1g", "relative_intensity": null, "raman_active": true, "kinetic_energy": "S 100%", "motion": "stretches Te–S"}, {"frequency_cm-1": 322, "symmetry": "Eg", "relative_intensity": null, "raman_active": true, "kinetic_energy": "S 100%"}, {"frequency_cm-1": 326, "symmetry": "A1g", "relative_intensity": null, "raman_active": true, "kinetic_energy": "S 100%"}, {"frequency_cm-1": 348, "symmetry": "A2u (∥ c)", "relative_intensity": 2, "raman_active": false, "kinetic_energy": "Ti 61%, S 39%", "motion": "stretches Ti–S"}, {"frequency_cm-1": 358, "symmetry": "Eu (⊥ c)", "relative_intensity": 2, "raman_active": false, "kinetic_energy": "Ti 53%, S 34%", "motion": "stretches Ti–S"}, {"frequency_cm-1": 364, "symmetry": "A2u (∥ c)", "relative_intensity": 2, "raman_active": false, "kinetic_energy": "S 51%, Ti 37%", "motion": "stretches Ti–S"}]}}, "ground_state": {"method": "r²SCAN+rVV10", "program": "dft", "energy_above_hull_meV_per_atom": 60, "magnetic_order": "none"}, "notes_on_the_results": {"notes": ["The second strongest line, at 200 cm⁻¹, is 83% as strong as the strongest, so a small error could make them change places. No line or strength counts as a value, since the structure is unstable.", "The Born charges, as means over directions and each element's atoms, are 5.66 for Ti, 6.48 for Te and −2.93 for S. A line's dipole needn't follow from the mean Born charges, since their principal values run from 1.49 to 8.14 for Ti, from 1.46 to 8.99 for Te and from −4.24 to −0.67 for S.", "An imaginary frequency means that in r²SCAN+rVV10 the crystal would distort along that vibration. Moving the atoms along the vibration at 62i cm⁻¹ would lower the space group to Cm or C2, or further, depending on how its components are combined.", "The remaining notes are on the crystal's structure and ground state.", "The crystal's relaxation began in space group C2/m with 12 atoms in the primitive cell, and ended within 0.03 Å of the higher symmetry of space group R-3m."]}, "run_times": {"this_property": ["r²SCAN+rVV10 finite-difference Γ-point phonons with their ground state (12 atoms, 144 k-points): 3.3 min on 16 vCPUs (Intel Xeon).", "r²SCAN DFPT permittivity and Born charges with their ground state (12 atoms, 144 k-points, further k-points of its own for the field's response): 89 s on 16 vCPUs (AMD EPYC).", "Together these used 76 vCPU-minutes."]}}